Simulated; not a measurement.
{"formula": "Zn2SnSb3", "space_group": "Cc", "property": "Mössbauer parameters", "of": {"nucleus": "121Sb"}, "method": {"name": "r²SCAN+rVV10", "program": "dft", "known_error": "In our tests its isomer shifts missed 16 measured ones by 0.5 mm/s on average, and its quadrupole couplings missed 83 measured ones of various elements, three of them Sb's, by 10% in the median."}, "notes": ["The parameters are for atoms at rest. Velocities are for the γ ray of 37.13 keV. The coupling is eQVzz, for the ground level's tabulated quadrupole moment Q of −543 mb (Stone, IAEA, INDC(NDS)-0833, 2021). A site's number counts its element's sites in the structure's order.", "The isomer shift is against InSb, from the density at the nucleus by a straight line that is fitted to the measured shifts of 16 sites. In our tests that line put InSb itself at +0.47 mm/s, and not at zero. How well it ranks similar crystals hasn't been tested.", "Spin–orbit coupling is left out, which can move the gradients at and beside Sn and Sb. In our tests it moved some heavy elements' by next to nothing, and Bi's in Bi₂Se₃ by over half."], "structure": {"cell": {"a": 7.597, "b": 13.102, "c": 7.553, "beta": 109.27}, "sites": [["Zn", "4a", 0, 0.0818, 0], ["Zn", "4a", 0.0128, 0.2482, 0.501], ["Sn", "4a", 0.0131, 0.4129, 0.0094], ["Sb", "4a", 0.3669, 0.0931, 0.1136], ["Sb", "4a", 0.3751, 0.2613, 0.6353], ["Sb", "4a", 0.4042, 0.4156, 0.1346]], "relaxed_in": "r²SCAN+rVV10", "starting_structure": "a calculated one from the Alexandria database"}, "values": {"sites": {"Sb1": {"isomer_shift_mm_per_s": -0.32, "quadrupole_coupling_mm_per_s": 9.01, "Vzz_1e21_V_per_m2": -20.5, "asymmetry": 0.59, "Vzz_axis": "at 32° to its shortest bond (to Zn)"}, "Sb2": {"isomer_shift_mm_per_s": -0.01, "quadrupole_coupling_mm_per_s": -8.53, "Vzz_1e21_V_per_m2": 19.4, "asymmetry": 0.16, "Vzz_axis": "towards a neighbouring Sn"}, "Sb3": {"isomer_shift_mm_per_s": -0.03, "quadrupole_coupling_mm_per_s": -8.93, "Vzz_1e21_V_per_m2": 20.4, "asymmetry": 0.04, "Vzz_axis": "towards a neighbouring Sn"}}, "mean_isomer_shift_mm_per_s": -0.12}, "ground_state": {"method": "r²SCAN+rVV10", "program": "dft", "energy_above_hull_meV_per_atom": 44, "magnetic_order": "none"}, "notes_on_the_results": {"notes": ["By Löwdin's projections, Sb1's valence shell holds 1.72 s and 3.74 p electrons, of which the p orbital along the axis of Vzz holds 1.47 electrons, and the two across it 1.13 each on average; Sb2's valence shell holds 1.77 s and 3.96 p electrons, of which the p orbital along the axis of Vzz holds 1.10 electrons, and the two across it 1.43 each on average; Sb3's valence shell holds 1.77 s and 3.97 p electrons, of which the p orbital along the axis of Vzz holds 1.10 electrons, and the two across it 1.44 each on average. These counts move charge from anions to cations, so they compare only between sites with like neighbours, and to about 0.03 electron. In our tests such counts followed large changes of a gradient, but not always those of about 10%. In a few test crystals an s electron was worth about −19 mm/s of shift, and a p electron +1."]}, "run_times": {"this_property": ["r²SCAN+rVV10 single point with electric field gradients, 2 runs (12 atoms): 29 s (294 k-points) and 47 s (576 k-points) on 16 vCPUs (AMD EPYC).", "r²SCAN+rVV10 single point (12 atoms, 294 k-points): 57 s on 16 vCPUs (AMD EPYC).", "Together these used 35 vCPU-minutes."]}}